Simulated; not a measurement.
{"formula": "Ca2NBr", "space_group": "R-3m", "property": "Seebeck coefficient against doping and temperature", "of": {"carriers": "holes"}, "method": {"name": "Boltzmann equation at a constant relaxation time, on r²SCAN's bands with spin–orbit coupling", "program": "The DFT code and BoltzTraP2 26.3.1", "known_error": "In our only tests with gaps over 1 eV in r²SCAN, on three oxides and TiCoSb, whose gaps reach 2.2 eV, it fell short of all 14 measured coefficients, typically by a third."}, "notes": ["BoltzTraP2 interpolated the bands from 177 k-points that symmetry leaves distinct, and misses further points near the edges by about 1 meV.", "Each mass is that of one parabolic band with as many holes and the same conductivity or Seebeck coefficient.", "The values without an axis are for grains of all orientations side by side.", "While one sign of carrier conducts, the coefficient depends on how the relaxation time changes with energy, and not on its length. The second set of values has scattering in proportion to the density of states, which in doped crystals missed measurements by more, nearly always falling short, and sometimes had the wrong sign.", "Doping only moves the Fermi level in the static crystal's bands, which is crude at 10²¹ per cm³. Phonon drag and polarons are left out, and whether the crystal can be so doped or so heated isn't calculated.", "The remaining notes are on the crystal's structure and ground state.", "The gap in r²SCAN is typically 20 to 30% too narrow, by our tests."], "caution": "Some of these results are doubtful; see the notes after them.", "values": {"net_doping_per_cm3": [1e+18, 1e+19, 1e+20, 1e+21], "seebeck_coefficient_microvolt_per_K": {"300 K": [846, 647, 449, 252], "600 K": [907, 709, 510, 312], "900 K": [941, 743, 545, 346]}, "seebeck_coefficient_with_scattering_by_density_of_states_microvolt_per_K": {"300 K": [799, 601, 403, 214], "600 K": [934, 736, 538, 344], "900 K": [984, 786, 588, 391]}, "seebeck_coefficient_by_axis_microvolt_per_K": {"a": {"300 K": [844, 646, 447, 251], "600 K": [908, 710, 511, 314], "900 K": [943, 745, 547, 348]}, "c": {"300 K": [864, 666, 468, 271], "600 K": [897, 699, 500, 301], "900 K": [918, 720, 522, 322]}}, "conductivity_over_relaxation_time_1e18_per_ohm_m_s": {"300 K": [0.0046, 0.046, 0.46, 4.4], "600 K": [0.0029, 0.029, 0.29, 2.8], "900 K": [0.0024, 0.024, 0.24, 2.4]}, "conductivity_over_relaxation_time_by_axis_1e18_per_ohm_m_s": {"a": {"300 K": [0.0064, 0.063, 0.63, 6.0], "600 K": [0.004, 0.04, 0.4, 3.9], "900 K": [0.0033, 0.033, 0.33, 3.3]}, "c": {"300 K": [0.0012, 0.012, 0.12, 1.1], "600 K": [0.00079, 0.0079, 0.078, 0.77], "900 K": [0.0006, 0.006, 0.06, 0.59]}}, "fermi_level_below_the_valence_band_top_eV": {"300 K": [-0.2, -0.14, -0.08, -0.02], "600 K": [-0.46, -0.34, -0.22, -0.1], "900 K": [-0.72, -0.54, -0.36, -0.18]}, "conductivity_mass_in_electron_masses": {"300 K": [6.1, 6.1, 6.1, 6.5], "600 K": [9.6, 9.6, 9.7, 9.9], "900 K": [12, 12, 12, 12]}, "seebeck_mass_in_electron_masses": {"300 K": [15, 15, 15, 15], "600 K": [12, 12, 12, 12], "900 K": [11, 11, 11, 11]}, "highest_power_factor_over_relaxation_time_1e10_W_per_m_K2_s": {"300 K": 28, "600 K": 28, "900 K": 29}, "doping_at_that_power_factor_per_cm3": {"300 K": 1e+21, "600 K": 1e+21, "900 K": 1e+21}, "seebeck_coefficient_at_that_power_factor_microvolt_per_K": {"300 K": 252, "600 K": 312, "900 K": 346}, "gap_of_these_bands_eV": 2.8}, "structure": {"cell": {"a": 3.701, "c": 20.581}, "sites": [["Ca", "6c", 0, 0, 0.2744], ["N", "3a", 0, 0, 0], ["Br", "3b", 0, 0, 0.5]], "relaxed_in": "r²SCAN", "starting_structure": "a calculated one from the Materials Project"}, "ground_state": {"method": "r²SCAN", "program": "dft", "energy_above_hull_meV_per_atom": 0, "magnetic_order": "none"}, "notes_on_the_results": {"notes": ["The holes are so heavy that they may hop rather than move in bands, which the calculation assumes.", "The bands have a gap of 2.80 eV, against a gap of 2.80 eV without spin–orbit coupling.", "Within 0.3 eV of their top, the valence bands have maxima at the zone-boundary point k = (0, 0.5, 1) (3 valleys), at Γ (one valley, 0.02 eV lower), at Γ (one valley, 0.05 eV lower) and at the zone-boundary point k = (0, 0.5, 1) (3 valleys, 0.07 eV lower). Here k is in the reciprocal axes of the conventional cell. Valleys with a barrier of under 15 meV between them count as one.", "The highest power factor is sought among the dopings of 10¹⁷ to 10²¹ per cm³ that give the coefficient the carriers' own sign, and leave the Fermi level within 0.5 eV of the gap. At 300, 600 and 900 K it is still rising at one of those limits."]}, "run_times": {"this_property": ["r²SCAN+SOC single point with band energies, 3 runs (4 atoms, 108 k-points): from 16 s (bands at 39 k-points) to 20 s (bands at 104 k-points) on 4 vCPUs (Intel Xeon), summing to 55 s.", "BoltzTraP2, band interpolation and Boltzmann transport (4 atoms, 4 bands, 177 irreducible k-points): 8 s on 4 vCPUs (AMD EPYC).", "BoltzTraP2, band interpolation and search for valleys (4 atoms, 4 bands, 177 irreducible k-points): 5 s on 4 vCPUs (AMD EPYC).", "Together these used 4.5 vCPU-minutes."]}}